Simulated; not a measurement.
{"formula": "Sr2TiPd3Sb4", "space_group": "P-4m2", "property": "orbital make-up of the electronic states", "method": {"name": "r²SCAN, with Löwdin's projections of the states", "program": "our DFT code", "known_error": "In our tests on 61 crystals, our DFT code and VASP agreed within 0.05 eV on a centre and 1 point on a share nine times in ten, but another choice of orbitals often changes a share by 10 to 60% of itself, and typically moves a centre by 0.1 eV, or by 0.3 for an early metal's d and 0.7 for a metal's p."}, "notes": ["Our DFT code projects the states on free atoms' orbitals, made orthogonal by Löwdin's method, and our own script averages over energy, so counts and shares are approximate.", "A shell's centre is the mean energy of the middle 80% of its filled states, over all its element's atoms, and its marks are the means around their 10% and 90% points. Its count includes its share of the bonds, so a formally empty shell has one too.", "Energies are from the Fermi level, and states are counted down to −12 eV, or −17 for Ti 3d, Sb 5s and Sb 5p. A shell may have gaps between its marks, so its centre is a mean and needn't be a level. Weight in a distant band can pull a mark far out, and the centre too.", "Densities of states are of both spins, and are converged to about 5%, except beside narrow peaks and in dips. Those at the Fermi level are averaged over about 0.1 eV, so beside a steep edge they take in its tail.", "The rest of the states lies in shells that aren't named, such as most elements' outer s, or in no orbital, as between the atoms. Most metals' empty p shells aren't projected on, so their neighbours' counts and shares take in part of that weight.", "The empty d shell of Sr is projected on for the shares, and not for the counts.", "The d shell of Sr is wide enough to take in part of the neighbours' states, so its weight at the Fermi level can be too high.", "These states are calculated without spin–orbit coupling, which would split Sb 5p.", "The remaining notes are on the crystal's structure and ground state.", "r²SCAN can give a metal moments that are too large, or that the real one lacks, and can choose the wrong order."], "caution": "The crystal's structure or ground state is in some doubt; see the notes after the results.", "values": {"filled_shells": {"Ti 3d": {"electrons_per_atom": 2.9, "centre_eV": -1.58, "lower_mark_eV": -4.4, "upper_mark_eV": -0.2}, "Pd 4d": {"electrons_per_atom": 9.4, "centre_eV": -3.25, "lower_mark_eV": -4.7, "upper_mark_eV": -1.6}, "Sb 5s": {"electrons_per_atom": 1.7, "centre_eV": -9.77, "lower_mark_eV": -11.3, "upper_mark_eV": -4.4}, "Sb 5p": {"electrons_per_atom": 3.8, "centre_eV": -3.31, "lower_mark_eV": -5.5, "upper_mark_eV": -0.9}}, "states_at_the_fermi_level_per_eV_per_atom": 0.29, "mean_states_per_eV_per_atom_in_ranges_from_the_fermi_level": {"−1.5 to 0 eV": 0.54, "−0.3 to 0 eV": 0.37, "0 to 0.3 eV": 0.33, "0 to 1.5 eV": 0.56}, "shares_at_the_fermi_level_percent": {"Ti 3d": 46, "Sb 5p": 21, "Pd 4d": 12, "Sr 4d": 11, "Sb 5s": 3, "the rest": 7}, "states_at_the_fermi_level_per_eV_per_atom_of_its_element": {"Sr 4d": 0.16, "Ti 3d": 1.32, "Pd 4d": 0.12, "Sb 5s": 0.023, "Sb 5p": 0.15}}, "structure": {"cell": {"a": 4.567, "c": 11.431}, "sites": [["Sr", "2g", 0, 0.5, 0.2577], ["Ti", "1a", 0, 0, 0], ["Pd", "1b", 0.5, 0.5, 0], ["Pd", "2g", 0, 0.5, 0.6304], ["Sb", "1c", 0.5, 0.5, 0.5], ["Sb", "1d", 0, 0, 0.5], ["Sb", "2g", 0, 0.5, 0.8663]], "relaxed_in": "r²SCAN", "starting_structure": "a calculated one from the Alexandria database"}, "ground_state": {"method": "r²SCAN", "program": "our DFT code", "energy_above_hull_meV_per_atom": 27, "magnetic_order": "antiferromagnetic", "kind_of_order_is_decided_in_this_method": false}, "notes_on_the_results": {"notes": ["Within 1.5 eV of the Fermi level the density of states, per eV and atom and averaged over about 0.1 eV, is highest (0.84) at −1.40 eV. Within 1.5 eV of the Fermi level it is lowest (0.29) at the Fermi level.", "The remaining notes are on the crystal's structure and ground state.", "The magnetic order is undecided, since the lowest states are too close to rank with confidence."]}, "run_times": {"this_property": ["Our DFT code, r²SCAN single point with density of states, 2 runs (20 atoms, 192 k-points, 675-point k-mesh for the density of states, spin-polarised): 5.1 to 6.2 min each on 16 vCPUs (AMD EPYC).", "Of these, the runs added for the analysis of the shells (methods run: r²SCAN) used 82 vCPU-minutes.", "Of these, the runs added for the analysis of the Fermi level (methods run: r²SCAN) used 99 vCPU-minutes.", "A calculation may also rest on runs that weren't added for it."]}}